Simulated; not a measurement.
{"formula": "YTi2Co3", "space_group": "P4/mmm", "property": "orbital make-up of the electronic states", "method": {"name": "r²SCAN, with Löwdin's projections of the states", "program": "our DFT code", "known_error": "In our tests on 61 crystals, our DFT code and VASP agreed within 0.05 eV on a centre and 1 point on a share nine times in ten, but another choice of orbitals often changes a share by 10 to 60% of itself, and typically moves a centre by 0.1 eV, or by 0.3 for an early metal's d and 0.7 for a metal's p."}, "notes": ["Our DFT code projects the states on free atoms' orbitals, made orthogonal by Löwdin's method, and our own script averages over energy, so counts and shares are approximate.", "A shell's centre is the mean energy of the middle 80% of its filled states, over all its element's atoms, and its marks are the means around their 10% and 90% points. Its count includes its share of the bonds, so a formally empty shell has one too.", "Energies are from the Fermi level, and states are counted down to −12 eV, or −17 for Y 4d and Ti 3d. A shell may have gaps between its marks, so its centre is a mean and needn't be a level. Weight in a distant band can pull a mark far out, and the centre too.", "Densities of states are of both spins, and are converged to about 5%, except beside narrow peaks and in dips. Those at the Fermi level are averaged over about 0.1 eV, so beside a steep edge they take in its tail.", "The rest of the states lies in shells that aren't named, such as most elements' outer s, or in no orbital, as between the atoms. Most metals' empty p shells aren't projected on, so their neighbours' counts and shares take in part of that weight.", "The d shell of Y is wide enough to take in part of the neighbours' states, so its weight in the filled states and at the Fermi level can be too high.", "The remaining notes are on the crystal's structure and ground state.", "r²SCAN puts the magnetic metals Cr, Fe and Co too low in energy beside many of their compounds, so one that has been made can seem unstable, most of all where that element is among its competing phases.", "r²SCAN can give a metal moments that are too large, or that the real one lacks, and can choose the wrong order."], "values": {"filled_shells": {"Y 4d": {"electrons_per_atom": 2.4, "centre_eV": -2.09, "lower_mark_eV": -4.0, "upper_mark_eV": -0.6}, "Ti 3d": {"electrons_per_atom": 2.9, "centre_eV": -2.22, "lower_mark_eV": -3.9, "upper_mark_eV": -0.7}, "Co 3d": {"electrons_per_atom": 7.8, "centre_eV": -2.3, "lower_mark_eV": -3.6, "upper_mark_eV": -1.1}}, "states_at_the_fermi_level_per_eV_per_atom": 0.35, "mean_states_per_eV_per_atom_in_ranges_from_the_fermi_level": {"−1.5 to 0 eV": 0.96, "−0.3 to 0 eV": 0.38, "0 to 0.3 eV": 0.39, "0 to 1.5 eV": 1.08}, "shares_at_the_fermi_level_percent": {"Ti 3d": 38, "Co 3d": 20, "Y 4d": 16, "the rest": 26}, "states_at_the_fermi_level_per_eV_per_atom_of_its_element": {"Y 4d": 0.33, "Ti 3d": 0.4, "Co 3d": 0.14}}, "structure": {"cell": {"a": 3.079, "c": 9.555}, "sites": [["Y", "1a", 0, 0, 0], ["Ti", "2g", 0, 0, 0.3435], ["Co", "1d", 0.5, 0.5, 0.5], ["Co", "2h", 0.5, 0.5, 0.2073]], "relaxed_in": "r²SCAN", "starting_structure": "a calculated one from the Alexandria database"}, "ground_state": {"method": "r²SCAN", "program": "our DFT code", "energy_above_hull_meV_per_atom": 40, "magnetic_order": "ferromagnetic"}, "notes_on_the_results": {"notes": ["Within 1.5 eV of the Fermi level the density of states, per eV and atom and averaged over about 0.1 eV, is highest (2.07) at +1.30 eV. Within 1.5 eV of the Fermi level it is lowest (0.33) at −0.05 eV."]}, "run_times": {"this_property": ["Our DFT code, r²SCAN single point with density of states (6 atoms, 576 k-points, 3,087-point k-mesh for the density of states, spin-polarised): 19 s on 16 vCPUs (AMD EPYC)."]}}